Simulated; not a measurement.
{"formula": "Rb2HgTeSe", "space_group": "P2_1/m", "property": "relaxed structure and formation energy", "method": {"name": "r²SCAN+rVV10", "program": "dft"}, "notes": ["A learned potential took the relaxation's first steps, and DFT finished it. No distortion of lower symmetry was looked for, except any that an order of spins or orbitals brings, so the crystal may be unstable against one.", "The values with spin–orbit coupling rest on a further run, with no atom moved. All the others leave it out.", "The hull is built from a list of measured and predicted phases of these elements, in the same method. Most of those were relaxed by a learned potential and then loosely by DFT, which in a few left the potential's cell as it was.", "A label such as Rb1 counts that element's sites, in the structure's order.", "Our list of phases has no other structure of this formula, so none was compared.", "Without spin–orbit coupling, a narrow gap in r²SCAN+rVV10 of a compound of Sb, Te, Hg or Tl can be too wide as well as too narrow."], "values": {"formation_energy_eV_per_atom": -0.921, "energy_above_hull_meV_per_atom": 33, "cohesive_energy_eV_per_atom": 2.44, "band_gap_eV": 0.99, "gap_is_direct": true, "least_direct_gap_eV": 0.99, "density_g_per_cm3": 4.84, "volume_Å3_per_atom": 39.63, "magnetic_order": "none", "formation_energy_with_spin_orbit_eV_per_atom": -0.929, "band_gap_with_spin_orbit_eV": 0.97, "least_direct_gap_with_spin_orbit_eV": 0.97, "dimensions_of_bonding": 3, "is_polar": false, "nearest_neighbours_Å": {"Hg–Se": 2.51, "Hg–Te": 2.84, "Rb–Se": 3.3}, "neighbours": {"Rb1": "2 Se at 3.32 Å (89° apart), 3 Te (2 at 3.81 and 1 at 3.89 Å) and 1 Hg at 3.83 Å", "Rb2": "3 Se (1 at 3.30 and 2 at 3.36 Å), 1 Hg at 3.82 Å and 2 Te at 3.88 Å [1 more Te at 4.48 Å]", "Hg": "1 Se at 2.51 Å and 2 Te at 2.84 Å [HgSeTe₂ trigonal plane]", "Te": "2 Hg at 2.84 Å (110° apart) and 5 Rb (2 at 3.81, 2 at 3.88 and 1 at 3.89 Å)", "Se": "1 Hg at 2.51 Å and 5 Rb (1 at 3.30, 2 at 3.32 and 2 at 3.36 Å)"}, "lowest_mixture_of_other_formulas": [{"formula": "Rb2HgSe2", "space_group": "Pbam", "share_of_atoms": 0.5, "formation_energy_eV_per_atom": -1.003, "structure_is_by_analogy": true}, {"formula": "Rb2HgTe2", "space_group": "Ibam", "share_of_atoms": 0.5, "formation_energy_eV_per_atom": -0.904, "structure_is_from": "OQMD"}], "energy_above_that_mixture_meV_per_atom": 33}, "structure": {"cell": {"a": 8.347, "b": 4.656, "c": 10.636, "beta": 106.53}, "sites": [["Rb", "2e", 0.18, 0.25, 0.4023], ["Rb", "2e", 0.227, 0.25, 0.9651], ["Hg", "2e", 0.5082, 0.25, 0.7379], ["Te", "2e", 0.6939, 0.25, 0.3024], ["Se", "2e", 0.8214, 0.25, 0.8205]], "relaxed_in": "r²SCAN+rVV10", "before_relaxation": {"source": "a calculated one from the Alexandria database", "space_group": "P2_1/m", "cell": {"a": 8.699, "b": 4.704, "c": 11.03, "beta": 108.06}, "sites": [["Rb", "2e", 0.182, 0.25, 0.3966], ["Rb", "2e", 0.2109, 0.25, 0.9615], ["Hg", "2e", 0.4949, 0.25, 0.7416], ["Te", "2e", 0.7051, 0.25, 0.3023], ["Se", "2e", 0.8039, 0.25, 0.819]]}}, "notes_on_the_results": {"notes": ["Through its 2 Te and 1 Se, Hg shares corners with 2 Hg (Hg–Te–Hg 110°). That count leaves out Rb.", "The formation energy is relative to bcc Rb, solid Hg, trigonal Te and trigonal Se.", "No moments survive from a start with parallel spins.", "The band gap is direct, at Γ."], "on_the_method": {"known_error": "On compounds with a large volume per atom in our tests, it missed measured formation enthalpies by 0.06 eV per atom and volumes by 1.7% on average. Its competing phases and elements may have used any of our builds. Put on one zero, their energies agreed within 0.13 meV per atom in nine of ten, but about one magnetic run in fifty ended in another state."}}, "run_times": {"relaxation_and_ground_state": ["The learned potential PET-MAD, first guess at the structure, which DFT may not use (10 atoms): 14 s on 4 vCPUs (AMD EPYC).", "r²SCAN+rVV10 single point, 2 runs (10 atoms): 18 s (32 k-points) and 23 s (30 k-points, spin-polarised) on 4 vCPUs (Intel Xeon).", "r²SCAN+rVV10 single point (10 atoms, 128 k-points): 6 s on 16 vCPUs (AMD EPYC).", "r²SCAN+rVV10 relaxation, 2 runs (10 atoms): 12 s (96 k-points, 2 steps) and 22 s (50 k-points, 8 steps) on 16 vCPUs (Intel Xeon).", "r²SCAN+rVV10 single point with band energies (10 atoms, 60 k-points, bands at 110 k-points): 27 s on 16 vCPUs (Intel Xeon).", "r²SCAN+rVV10 single point with band energies (10 atoms, 60 k-points, bands at 5 k-points): 14 s on 4 vCPUs (Intel Xeon).", "r²SCAN+rVV10+SOC single point with band energies (10 atoms, 32 k-points, bands at 11 k-points): 25 s on 16 vCPUs (Intel Xeon).", "Together these used 29 vCPU-minutes."]}}